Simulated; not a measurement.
{"material": "amorphous SiO₂/largely crystalline HfO₂ with an oxide layer of 75% B and 25% Ag", "family": "dipole layers between amorphous silica and largely crystalline hafnia", "design": {"dopant": "Ag", "codopant": "B", "share": 75}, "added_cations_1e14_per_cm2": {"Ag": 1.81, "B": 5.44}, "method": "Learned potentials made this structure. NEP89 quenched the two films, and PET-MAD relaxed them, and then, with every mass set to 25 u, melted the middle of the stack at 5000 K, held it at 3200 K for 4.5 ps, cooled it to 1400 K in 9 ps and then to 100 K, and relaxed it. r²SCAN at 500 eV (PAW, Γ point, dipole correction) then relaxed it for up to 12 steps, towards 0.12 eV/Å. Atoms tagged 0 stayed where the potentials put them, and those tagged 2 moved as one body. The undoped stacks' and crystalline oxides' values were calculated beforehand in the DFT code, with the same PAW files. A threshold shift is the vacuum step of a blank, which is the same stack with a layer of HfO₂, less this stack's.", "check_against_measurements": "This method missed its check: for six elements, differences between mean shifts were 0.32 V off, where 0.25 was allowed and predicting no change gives 0.44. That supports a large change's direction, and not its size. The other quantities are unchecked. No measured shift was compared for Ag. No measured shift was compared for B.", "limits": "There is no silicon channel, gate metal or fixed charge, and the layer was put at the interface by hand. The potentials have no explicit long-range electrostatics. PET-MAD's energies favour large dipoles more than r²SCAN's do, so it probably exaggerates differences between layers. The slab's free faces can set its gap. The melt's height is fixed by an assumed volume for each oxide, which the added thickness mostly repeats.", "note": "This is one small glass. Its step scatters from glass to glass by 0.6 to 1.2 V, depending on the layer, so only the mean of many is a prediction. A state's shares are as the DFT code divides it among the atoms, and another division would give other shares.", "zero_of_the_shifts": "The blank only adds HfO₂ to HfO₂, which should shift nothing, yet its vacuum step lies 0.26 ± 0.05 V from that of the stack with no layer, for an unknown cause. So the zero of these shifts is unsure by about that much, and those from the blank were mostly more negative than the measured ones.", "threshold_shift_of_all_cells_V": {"mean": -0.613, "standard_error": 0.095, "cells": 127, "mean_from_the_stack_with_no_layer": -0.352}, "r2SCAN": {"vacuum_step_hafnia_less_silica_eV": 0.901, "slab_gap_eV": 2.313, "highest_filled_state_shares": {"Si": 0.01, "O": 0.42, "Hf": 0.02, "B": 0.0, "Ag": 0.54}, "lowest_empty_state_shares": {"Si": 0.12, "O": 0.52, "Hf": 0.0, "B": 0.0, "Ag": 0.36}, "threshold_shift_V": -2.149, "largest_force_left_eV_per_angstrom": 0.196, "dopants": {"Ag": {"effective_coordination_number": 2.9, "oxygen_bond_angstrom": 2.271, "share_of_its_oxygens_on_Si": 0.86, "share_of_its_oxygens_on_Hf": 0.14}, "B": {"effective_coordination_number": 3.12, "oxygen_bond_angstrom": 1.391, "share_of_its_oxygens_on_Si": 0.28, "share_of_its_oxygens_on_Hf": 0.67}}, "Si_O_Si_bridges": 44, "oxygens_on_one_Si": 8, "O_O_bonds": 0}, "structure_from_the_learned_potentials": {"cell_angstrom": [10.5, 10.5, 28.0], "elements": "Si O O O O O O Si O Si O O Si O Si Si O O O O O O O Si O Si Si Si O Si O O Si O Si O O O Si Si O O O O O O Si Si O O O O O O Si Si O O O O O Si Si O O O O Si O Si O Si Hf O O Hf O O Hf Hf Hf O O Hf O O Hf O O O O O O Hf Hf O O Hf O O O O O O O O Hf O O Hf O O Hf Hf O O Hf O O O O O O Hf O Hf O O O Hf O O O Hf Hf Hf Hf O O O O O Hf Hf B B O Ag O B B B Ag O O O O O O O B O", "tags": "111010101010111010011001010101100011111010010110000111001101001101000001211112221112221121212212111211121112221221221211222121111212212121212222111111111111111111", "positions_angstrom": [[7.248, 4.12, 11.774], [2.47, 10.367, 10.923], [8.344, 4.477, 12.897], [4.388, 4.452, 5.954], [2.85, 7.961, 11.665], [7.135, 4.186, 5.886], [2.196, 2.377, 11.585], [8.097, 5.47, 6.262], [6.823, 2.593, 11.983], [2.338, 1.19, 5.698], [6.337, 1.409, 9.657], [5.652, 2.505, 7.331], [5.609, 7.354, 9.604], [7.057, 6.641, 9.65], [0.507, 5.45, 11.652], [0.326, 8.301, 8.323], [8.171, 8.267, 11.795], [5.387, 7.601, 7.931], [7.51, 8.94, 6.864], [7.073, 0.07, 11.741], [1.927, 5.688, 10.886], [2.685, 3.723, 7.666], [7.8, 0.941, 7.455], [0.652, 2.504, 10.915], [9.202, 10.196, 5.309], [6.218, 1.317, 11.269], [0.176, 9.542, 5.64], [3.292, 6.424, 11.358], [9.549, 5.746, 5.561], [3.208, 1.312, 10.947], [9.834, 6.367, 11.0], [5.148, 8.707, 5.669], [6.307, 1.23, 8.103], [0.181, 9.492, 7.255], [1.787, 8.919, 10.94], [3.847, 5.705, 12.694], [9.55, 8.319, 9.332], [4.319, 6.498, 10.082], [7.355, 5.199, 8.99], [5.132, 10.328, 5.926], [5.96, 5.057, 12.037], [1.743, 5.409, 5.726], [5.978, 4.854, 8.167], [0.093, 3.929, 11.429], [0.517, 6.892, 7.533], [3.448, 1.729, 9.366], [8.752, 3.881, 14.349], [0.481, 6.482, 5.959], [0.49, 7.967, 5.173], [2.345, 2.781, 5.24], [3.814, 0.568, 5.38], [5.768, 8.559, 10.71], [1.649, 8.556, 9.295], [10.225, 1.3, 11.287], [2.765, 4.144, 6.096], [6.256, 7.944, 6.601], [7.73, 4.237, 10.22], [6.075, 9.008, 13.518], [8.501, 5.274, 7.837], [4.642, 1.189, 11.653], [6.557, 0.323, 5.263], [7.849, 10.387, 6.194], [6.725, 9.021, 12.019], [0.305, 8.748, 11.56], [1.267, 0.123, 5.068], [0.959, 2.599, 9.293], [5.297, 0.058, 7.551], [2.272, 2.344, 8.411], [1.971, 1.234, 7.281], [5.749, 4.013, 6.777], [7.004, 6.656, 5.982], [9.502, 7.947, 10.937], [10.059, 2.116, 22.496], [7.275, 3.52, 19.333], [4.757, 0.207, 18.602], [0.723, 5.683, 18.842], [2.028, 0.138, 19.172], [3.661, 3.865, 22.923], [2.218, 7.364, 21.401], [4.809, 5.613, 22.489], [5.654, 2.96, 15.599], [1.272, 10.323, 14.774], [10.38, 7.273, 14.95], [10.057, 5.616, 22.505], [6.059, 5.614, 20.904], [6.101, 0.363, 22.871], [0.274, 2.318, 18.773], [5.033, 4.089, 14.05], [8.909, 7.367, 22.932], [7.502, 7.662, 19.182], [8.912, 0.372, 22.931], [1.737, 5.918, 17.113], [8.91, 3.864, 22.927], [4.808, 9.111, 22.495], [0.485, 9.198, 18.849], [0.808, 9.109, 20.92], [1.979, 3.866, 19.036], [7.997, 3.998, 17.565], [5.813, 3.88, 17.342], [0.852, 3.867, 22.87], [9.817, 7.194, 18.87], [1.568, 9.107, 17.09], [9.889, 4.193, 18.742], [3.336, 9.112, 21.107], [9.925, 0.487, 19.056], [9.293, 2.276, 17.345], [10.49, 9.189, 15.538], [8.588, 2.117, 21.108], [0.852, 0.366, 22.87], [7.474, 7.366, 21.398], [3.109, 3.994, 16.726], [3.66, 7.364, 22.922], [10.06, 9.115, 22.507], [3.129, 7.692, 17.324], [8.587, 9.118, 21.12], [3.333, 5.614, 21.106], [8.4, 0.44, 17.567], [0.815, 2.115, 20.914], [4.029, 9.29, 16.322], [6.856, 1.266, 14.624], [0.807, 5.618, 20.918], [3.339, 2.113, 21.113], [6.102, 3.87, 22.87], [5.772, 2.164, 18.78], [3.661, 0.362, 22.926], [5.972, 9.071, 18.77], [7.225, 0.358, 19.267], [1.888, 7.465, 19.202], [6.744, 9.529, 16.872], [7.475, 0.367, 21.403], [4.572, 7.747, 18.598], [8.586, 5.617, 21.117], [6.1, 7.36, 22.866], [5.653, 10.055, 15.292], [7.472, 3.867, 21.398], [3.15, 0.51, 17.42], [4.808, 2.114, 22.502], [8.83, 0.134, 15.316], [6.062, 2.12, 20.919], [7.562, 3.935, 15.458], [0.851, 7.366, 22.879], [6.062, 9.11, 20.913], [2.223, 3.864, 21.397], [2.224, 0.363, 21.399], [8.473, 6.944, 18.514], [10.472, 6.054, 14.366], [1.708, 2.137, 17.36], [3.508, 9.547, 8.495], [3.754, 6.236, 16.085], [2.692, 3.182, 17.849], [2.889, 5.31, 16.555], [4.948, 4.918, 12.987], [0.433, 0.611, 13.107], [6.85, 1.758, 17.13], [9.896, 4.896, 14.911], [4.495, 1.237, 15.781], [9.548, 9.251, 17.34], [8.187, 5.983, 17.621], [3.791, 2.384, 18.299], [0.674, 5.903, 13.19], [8.249, 1.224, 14.691], [9.05, 2.272, 14.258]]}, "structure_after_r2SCAN": {"cell_angstrom": [10.5, 10.5, 28.0], "elements": "Si O O O O O O Si O Si O O Si O Si Si O O O O O O O Si O Si Si Si O Si O O Si O Si O O O Si Si O O O O O O Si Si O O O O O O Si Si O O O O O Si Si O O O O Si O Si O Si Hf O O Hf O O Hf Hf Hf O O Hf O O Hf O O O O O O Hf Hf O O Hf O O O O O O O O Hf O O Hf O O Hf Hf O O Hf O O O O O O Hf O Hf O O O Hf O O O Hf Hf Hf Hf O O O O O Hf Hf B B O Ag O B B B Ag O O O O O O O B O", "tags": "111010101010111010011001010101100011111010010110000111001101001101000001211112221112221121212212111211121112221221221211222121111212212121212222111111111111111111", "positions_angstrom": [[7.248, 4.081, 11.668], [2.528, 10.324, 10.922], [8.359, 4.475, 12.746], [4.388, 4.452, 5.954], [2.797, 7.871, 11.62], [7.135, 4.186, 5.886], [2.25, 2.377, 11.553], [8.097, 5.47, 6.262], [6.876, 2.551, 11.907], [2.338, 1.19, 5.698], [6.312, 1.404, 9.644], [5.652, 2.505, 7.331], [5.598, 7.314, 9.572], [7.049, 6.61, 9.646], [0.518, 5.339, 11.51], [0.326, 8.301, 8.323], [8.164, 8.18, 11.718], [5.387, 7.601, 7.931], [7.51, 8.94, 6.864], [7.13, -0.008, 11.6], [1.902, 5.609, 10.684], [2.685, 3.723, 7.666], [7.8, 0.941, 7.455], [0.681, 2.404, 10.915], [9.202, 10.196, 5.309], [6.253, 1.26, 11.254], [0.176, 9.542, 5.64], [3.236, 6.349, 11.236], [9.549, 5.746, 5.561], [3.247, 1.286, 10.935], [9.858, 6.323, 10.936], [5.148, 8.707, 5.669], [6.307, 1.23, 8.103], [0.181, 9.492, 7.255], [1.777, 8.902, 10.936], [3.796, 5.57, 12.516], [9.547, 8.304, 9.314], [4.282, 6.481, 9.985], [7.358, 5.182, 8.977], [5.132, 10.328, 5.926], [5.94, 5.002, 11.855], [1.743, 5.409, 5.726], [5.978, 4.854, 8.167], [0.049, 3.834, 11.286], [0.517, 6.892, 7.533], [3.46, 1.716, 9.35], [8.753, 3.749, 14.144], [0.481, 6.482, 5.959], [0.49, 7.967, 5.173], [2.345, 2.781, 5.24], [3.814, 0.568, 5.38], [5.751, 8.553, 10.613], [1.642, 8.566, 9.286], [10.397, 1.147, 11.396], [2.765, 4.144, 6.096], [6.256, 7.944, 6.601], [7.764, 4.164, 10.128], [6.054, 8.891, 13.359], [8.501, 5.274, 7.837], [4.677, 1.137, 11.64], [6.557, 0.323, 5.263], [7.849, 10.387, 6.194], [6.737, 8.962, 11.913], [0.298, 8.72, 11.555], [1.267, 0.123, 5.068], [0.952, 2.502, 9.286], [5.297, 0.058, 7.551], [2.272, 2.344, 8.411], [1.971, 1.234, 7.281], [5.749, 4.013, 6.777], [7.004, 6.656, 5.982], [9.518, 7.898, 10.909], [10.003, 1.778, 22.058], [7.209, 3.129, 18.914], [4.666, -0.179, 18.018], [0.713, 5.374, 18.408], [1.931, -0.2, 18.636], [3.605, 3.527, 22.485], [2.162, 7.026, 20.963], [4.753, 5.275, 22.051], [5.58, 2.652, 15.216], [1.482, 10.414, 15.109], [10.367, 7.147, 14.606], [10.001, 5.278, 22.067], [6.003, 5.276, 20.466], [6.045, 0.025, 22.432], [0.155, 1.996, 18.37], [4.96, 3.842, 13.714], [8.853, 7.029, 22.494], [7.471, 7.368, 18.78], [8.856, 0.034, 22.493], [1.727, 5.567, 16.661], [8.854, 3.526, 22.488], [4.752, 8.773, 22.057], [0.443, 8.843, 18.423], [0.752, 8.771, 20.482], [1.944, 3.58, 18.622], [7.941, 3.78, 17.244], [5.781, 3.446, 16.995], [0.796, 3.529, 22.431], [9.79, 6.897, 18.43], [1.471, 8.547, 16.669], [9.833, 3.904, 18.332], [3.28, 8.774, 20.669], [9.841, 0.146, 18.623], [9.091, 1.972, 16.991], [10.546, 9.062, 15.188], [8.532, 1.779, 20.669], [0.796, 0.028, 22.432], [7.418, 7.028, 20.96], [3.099, 3.646, 16.31], [3.605, 7.026, 22.484], [10.004, 8.777, 22.069], [3.145, 7.339, 16.857], [8.531, 8.78, 20.682], [3.277, 5.276, 20.668], [8.304, 0.096, 17.172], [0.759, 1.777, 20.476], [3.984, 8.958, 15.857], [6.876, 1.098, 14.177], [0.751, 5.281, 20.48], [3.284, 1.775, 20.675], [6.046, 3.533, 22.432], [5.649, 1.747, 18.342], [3.605, 0.024, 22.488], [5.872, 8.724, 18.37], [7.126, 0.045, 18.846], [1.865, 7.111, 18.791], [6.8, 9.074, 16.54], [7.419, 0.029, 20.965], [4.554, 7.336, 18.158], [8.53, 5.279, 20.679], [6.045, 7.022, 22.428], [5.67, 9.905, 15.131], [7.416, 3.529, 20.96], [2.93, 0.224, 16.808], [4.752, 1.776, 22.064], [8.858, -0.057, 14.857], [6.006, 1.782, 20.481], [7.499, 3.705, 15.164], [0.795, 7.028, 22.441], [6.006, 8.772, 20.475], [2.167, 3.526, 20.959], [2.168, 0.025, 20.961], [8.44, 6.679, 18.099], [10.499, 5.88, 14.17], [1.556, 1.917, 16.948], [3.565, 9.519, 8.576], [3.743, 5.872, 15.619], [2.611, 2.867, 17.444], [2.876, 4.957, 16.113], [4.895, 4.776, 12.764], [0.756, 0.792, 13.34], [6.568, 1.156, 16.589], [9.895, 4.745, 14.738], [4.338, 0.997, 15.273], [9.52, 8.971, 16.863], [8.124, 5.734, 17.199], [3.666, 1.998, 17.862], [0.788, 5.661, 13.055], [8.254, 1.064, 14.3], [9.07, 2.157, 13.957]]}, "run_times": ["melt and quench of 2 cells with the learned potential PET-MAD, 64 runs (162 atoms): 2,825 to 5,617 s each on 4 vCPUs (AMD EPYC, Intel Xeon).", "r²SCAN relaxation, 127 runs (162 atoms): 125 to 1,172 s each on 16 vCPUs (AMD EPYC, Intel Xeon).", "HSE06 single point, 4 runs (162 atoms): 470 to 717 s each on 16 vCPUs (AMD EPYC, Intel Xeon)."]}